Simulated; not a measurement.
{"formula": "C16H15NO2", "space_group": "P1", "property": "Bader charges", "method": {"name": "r²SCAN+rVV10, with Bader's analysis of the density", "program": "our DFT code", "known_error": "In our tests on over 100 crystals, our DFT code's and VASP's mean charges of an element differed by 0.01 e in the median, and by about 0.3 e at most, in perchlorates, where our DFT code's match a calculation with all the electrons."}, "notes": ["Sites are numbered by element in the order of the structure's list, and are given only where an element's atoms differ by 0.05 e or more.", "A Bader charge is not an oxidation state: in a salt it's usually smaller, and in an alloy it also counts how the atoms share the space.", "Our own script averages the atoms' charges, and gives any maximum of the density on a bond between two like atoms of a non-metal or metalloid to those atoms.", "The remaining notes are on the crystal's structure and ground state.", "In a crystal of molecules, the gap in r²SCAN+rVV10 was typically 35 to 45% narrower than by G₀W₀ in our tests."], "values": {"mean_charges_e": {"C": 0.15, "H": 0.08, "O": -1.21, "N": -1.32}, "charges_of_unlike_sites_e": {"C1": 0.37, "C2": -0.05, "C3": -0.04, "C4": 1.03, "C5": -0.02, "C6": 1.55, "C7": 1.55, "C8": 1.01, "C9": -0.02, "C10": 0.39, "C11": -0.05, "C12": -0.04, "C13": -0.03, "C14": -0.04, "C15": -0.05, "C16": -0.04, "C17": -0.02, "C18": -0.04, "C19": -0.04, "C20": -0.03, "C21": -0.05, "C22": -0.05, "C23": -0.05, "C24": -0.06, "C25": -0.03, "C26": -0.03, "C27": -0.04, "C28": -0.04, "C29": -0.02, "C30": -0.03, "C31": -0.04, "C32": -0.02, "H1": 0.06, "H2": 0.01, "H3": 0.07, "H4": 0.07, "H5": 0.05, "H6": 0.02, "H7": 0.51, "H8": 0.51, "H9": 0.02, "H10": 0.06, "H11": 0.08, "H12": 0.06, "H13": 0.06, "H14": 0.06, "H15": 0.02, "H16": 0.05, "H17": 0.04, "H18": 0.08, "H19": 0.07, "H20": 0.06, "H21": 0.04, "H22": 0.07, "H23": 0.06, "H24": 0.07, "H25": 0.04, "H26": 0.08, "H27": 0.07, "H28": 0.04, "H29": 0.06, "H30": 0.06, "O1": -1.17, "O2": -1.25, "O3": -1.25, "O4": -1.17}, "mean_basin_volumes_Å3": {"C": 10.3, "H": 6.3, "O": 18.8, "N": 13.6}}, "structure": {"cell": {"a": 8.507, "b": 9.556, "c": 9.701, "alpha": 92.82, "beta": 113.85, "gamma": 115.69}, "sites": [["C", "1a", 0, 0, 0], ["C", "1a", 0.0242, 0.3137, 0.5006], ["C", "1a", 0.0554, 0.8526, 0.5467], ["C", "1a", 0.0342, 0.5454, 0.0518], ["C", "1a", 0.0467, 0.0712, 0.8755], ["C", "1a", 0.1864, 0.5323, 0.1961], ["C", "1a", 0.2697, 0.049, 0.2589], ["C", "1a", 0.4385, 0.1749, 0.4141], ["C", "1a", 0.4477, 0.7338, 0.6005], ["C", "1a", 0.4537, 0.6518, 0.4652], ["C", "1a", 0.4381, 0.9127, 0.9562], ["C", "1a", 0.487, 0.4434, 0.0355], ["C", "1a", 0.5006, 0.4284, 0.8976], ["C", "1a", 0.5194, 0.8185, 0.0219], ["C", "1a", 0.5428, 0.041, 0.9095], ["C", "1a", 0.6401, 0.2161, 0.4457], ["C", "1a", 0.6527, 0.4926, 0.1798], ["C", "1a", 0.6629, 0.7227, 0.4887], ["C", "1a", 0.6755, 0.1821, 0.3228], ["C", "1a", 0.6801, 0.4653, 0.9045], ["C", "1a", 0.7023, 0.8506, 0.0378], ["C", "1a", 0.7426, 0.8479, 0.4273], ["C", "1a", 0.7258, 0.0724, 0.925], ["C", "1a", 0.7819, 0.6633, 0.5793], ["C", "1a", 0.799, 0.3003, 0.5964], ["C", "1a", 0.8058, 0.9758, 0.9872], ["C", "1a", 0.8322, 0.5259, 0.187], ["C", "1a", 0.8473, 0.5137, 0.0493], ["C", "1a", 0.867, 0.2312, 0.35], ["C", "1a", 0.9376, 0.9119, 0.4555], ["C", "1a", 0.977, 0.7277, 0.6088], ["C", "1a", 0.9902, 0.349, 0.6236], ["H", "1a", 0.0666, 0.6799, 0.6802], ["H", "1a", 0.0638, 0.1917, 0.8858], ["H", "1a", 0.1119, 0.4163, 0.7407], ["H", "1a", 0.1731, 0.3487, 0.5213], ["H", "1a", 0.2075, 0.9037, 0.569], ["H", "1a", 0.1842, 0.0804, 0.8874], ["H", "1a", 0.1917, 0.2165, 0.1881], ["H", "1a", 0.3114, 0.765, 0.3126], ["H", "1a", 0.2971, 0.6775, 0.5851], ["H", "1a", 0.294, 0.8855, 0.9425], ["H", "1a", 0.3476, 0.4172, 1.0313], ["H", "1a", 0.3974, 0.5234, 0.4578], ["H", "1a", 0.371, 0.3862, 0.7846], ["H", "1a", 0.438, 0.7188, 0.0584], ["H", "1a", 0.5005, 0.8619, 0.6076], ["H", "1a", 0.4818, 0.1164, 0.8595], ["H", "1a", 0.5434, 0.725, 0.7116], ["H", "1a", 0.5539, 0.1189, 0.2052], ["H", "1a", 0.6425, 0.5051, 0.287], ["H", "1a", 0.6523, 0.8951, 0.3556], ["H", "1a", 0.7195, 0.5638, 0.625], ["H", "1a", 0.6919, 0.4537, 0.7981], ["H", "1a", 0.765, 0.7763, 0.0883], ["H", "1a", 0.7715, 0.3277, 0.691], ["H", "1a", 0.8048, 0.1715, 0.8865], ["H", "1a", 0.8937, 0.206, 0.2539], ["H", "1a", 0.9603, 0.563, 0.2999], ["H", "1a", 0.9279, -0.005, 0.7587], ["H", "1a", 0.9982, 1.0087, 0.4066], ["H", "1a", 0.9931, 0.8828, 0.9913], ["O", "1a", 0.0636, 0.562, 0.939], ["O", "1a", 0.1751, 0.3983, 0.1865], ["O", "1a", 0.2434, 0.9101, 0.2382], ["O", "1a", 0.4005, 0.2314, 0.5042], ["N", "1a", 0.1629, 0.1011, 0.1569], ["N", "1a", 0.3175, 0.6607, 0.3188]], "relaxed_in": "r²SCAN+rVV10", "starting_structure": "a measured one from the Crystallography Open Database"}, "ground_state": {"method": "r²SCAN+rVV10", "program": "our DFT code", "energy_above_hull_meV_per_atom": 173, "magnetic_order": "none"}, "notes_on_the_results": {"notes": ["The remaining notes are on the crystal's structure and ground state.", "Its volume ends 8% smaller than in the measured structure from which it began. The calculation leaves out thermal and zero-point expansion."]}, "run_times": {"this_property": ["Our DFT code, r²SCAN+rVV10 single point with Bader charges (68 atoms, 80 k-points): 72 s on 16 vCPUs (Intel Xeon)."]}}